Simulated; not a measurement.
{"formula": "NH4(HF)3F", "space_group": "R3c", "property": "electric field gradients and quadrupole couplings", "method": {"name": "r²SCAN+rVV10", "program": "dft", "known_error": "In our tests on 74 crystals, 83 quadrupole couplings of various elements lay typically 10% from the measured ones, and within 25% four times in five, though small ones can be far off."}, "notes": ["The gradients are for atoms at rest. Vzz is the tensor's principal value of largest size. A coupling is the size of eQVzz/h, for the isotope's tabulated quadrupole moment Q (Stone, IAEA, INDC(NDS)-0833, 2021). A site's number counts its element's sites in the structure's order.", "Our tests had no ²H, and no ¹⁴N in a molecule. Where water or a CH₃, NH₃ or NH₄ group turns, a measured coupling is an average, and can be far smaller.", "The remaining notes are on the crystal's structure and ground state.", "In a crystal of molecules, the gap in r²SCAN+rVV10 was typically 35 to 45% narrower than by G₀W₀ in our tests."], "structure": {"cell": {"a": 7.616, "c": 11.594}, "sites": [["N", "6a", 0, 0, 0], ["H", "6a", 0, 0, 0.0883], ["H", "18b", 0.0077, 0.1899, 0.2574], ["H", "18b", 0.0119, 0.1332, 0.9718], ["F", "6a", 0, 0, 0.2472], ["F", "18b", 0.0151, 0.3214, 0.266]], "relaxed_in": "r²SCAN+rVV10", "starting_structure": "a measured one from the Crystallography Open Database"}, "values": {"sites": {"N": {"Vzz_1e21_V_per_m2": 0.049, "asymmetry": 0.0, "Vzz_axis": "along c (towards a neighbouring H)", "isotope": "14N", "quadrupole_coupling_size_MHz": 0.024, "highest_NQR_line_MHz": 0.018}, "H1": {"Vzz_1e21_V_per_m2": 3.01, "asymmetry": 0.0, "isotope": "2H", "quadrupole_coupling_size_MHz": 0.208, "highest_NQR_line_MHz": 0.156}, "H2": {"Vzz_1e21_V_per_m2": 2.57, "asymmetry": 0.01, "isotope": "2H", "quadrupole_coupling_size_MHz": 0.178, "highest_NQR_line_MHz": 0.134}, "H3": {"Vzz_1e21_V_per_m2": 2.93, "asymmetry": 0.0, "isotope": "2H", "quadrupole_coupling_size_MHz": 0.202, "highest_NQR_line_MHz": 0.152}, "F1": {"Vzz_1e21_V_per_m2": -5.5, "asymmetry": 0.0}, "F2": {"Vzz_1e21_V_per_m2": 18.5, "asymmetry": 0.09}}}, "ground_state": {"method": "r²SCAN+rVV10", "program": "dft", "energy_above_hull_meV_per_atom": 0, "magnetic_order": "none"}, "notes_on_the_results": {"notes": ["By Löwdin's projections, N's p orbital along the axis of Vzz holds 1.41 electrons, and the two across it 1.41 each on average. These counts move charge from anions to cations, so they compare only between sites with like neighbours, and to about 0.03 electron. In our tests an imbalance of under 0.2 electron followed the gradient poorly.", "The remaining notes are on the crystal's structure and ground state.", "Its volume ends 8% smaller than in the measured structure from which it began. The calculation leaves out thermal and zero-point expansion."]}, "run_times": {"this_property": ["r²SCAN+rVV10 single point with electric field gradients (24 atoms, 200 k-points): 6 s on 16 vCPUs (AMD EPYC).", "r²SCAN+rVV10 single point (24 atoms, 200 k-points): 10 s on 16 vCPUs (AMD EPYC).", "Together these used 4.3 vCPU-minutes."]}}